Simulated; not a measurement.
{"formula": "Cs2IF7", "space_group": "C2/c", "property": "orbital make-up of the electronic states", "method": {"name": "r²SCAN, with Löwdin's projections of the states", "program": "our DFT code", "known_error": "In our tests on 61 crystals, our DFT code and VASP agreed within 0.05 eV on a centre and 1 point on a share nine times in ten, but another choice of orbitals often changes a share by 10 to 60% of itself, and typically moves a centre by 0.1 eV, or by 0.3 for an early metal's d and 0.7 for a metal's p."}, "notes": ["Our DFT code projects the states on free atoms' orbitals, made orthogonal by Löwdin's method, and our own script averages over energy, so counts and shares are approximate.", "A shell's centre is the mean energy of the middle 80% of its filled states, over all its element's atoms, and its marks are the means around their 10% and 90% points. Its count includes its share of the bonds, so a formally empty shell has one too.", "What a shell has below the lowest energy that is counted, as in the 2s bands of N, O and F, is left out, so its count can be short.", "Energies are from the valence-band top, and states are counted down to −12 eV, or −17 for Cs 5p. A shell may have gaps between its marks, so its centre is a mean and needn't be a level. Weight in a distant band can pull a mark far out, and the centre too.", "The shares of the highest filled and the lowest empty state are means over any states that are degenerate with them. Those within 0.3 eV can differ, since a flatter band nearby can outweigh that state.", "The rest of the states lies in shells that aren't named, such as most elements' outer s, or in no orbital, as between the atoms. Most metals' empty p shells aren't projected on, so their neighbours' counts and shares take in part of that weight.", "The empty d shell of Cs isn't projected on, so the other atoms' shares take in part of that weight.", "These states are calculated without spin–orbit coupling, which would split Cs 5p and I 5p.", "The remaining notes are on the crystal's structure and ground state.", "The gap of a halide in r²SCAN is typically 25 to 35% too narrow, by our tests.", "With spin–orbit coupling a gap in r²SCAN is usually too narrow, so it needn't be nearer the real one than the gap without."], "caution": "The crystal's structure or ground state is in some doubt; see the notes after the results.", "structure": {"cell": {"a": 15.366, "b": 6.996, "c": 9.557, "beta": 131.59}, "sites": [["Cs", "8f", 0.1709, 0.0275, 0.2431], ["I", "4e", 0, 0.5428, 0.25], ["F", "4e", 0, 0.8298, 0.25], ["F", "8f", 0.0742, 0.3806, 1.0115], ["F", "8f", 0.1051, 0.2963, 0.4157], ["F", "8f", 0.154, 0.3948, 0.8229]], "relaxed_in": "r²SCAN", "starting_structure": "a calculated one from the Alexandria database"}, "values": {"filled_shells": {"Cs 5p": {"electrons_per_atom": 6.0, "centre_eV": -5.57, "lower_mark_eV": -6.0, "upper_mark_eV": -4.4}, "I 5p": {"electrons_per_atom": 1.8, "centre_eV": -6.31, "lower_mark_eV": -6.7, "upper_mark_eV": -5.2}, "F 2p": {"electrons_per_atom": 5.6, "centre_eV": -2.75, "lower_mark_eV": -5.4, "upper_mark_eV": -1.2}}, "shares_within_0.3_eV_of_the_valence_band_top_percent": {"F 2p": 77, "the rest": 23}, "shares_within_0.3_eV_of_the_conduction_band_bottom_percent": {"I 5p": 59, "F 2p": 32, "the rest": 9}, "shares_of_the_highest_filled_state_percent": {"F 2p": 77, "the rest": 23}, "shares_of_the_lowest_empty_state_percent": {"I 5p": 59, "F 2p": 32, "the rest": 9}}, "ground_state": {"method": "r²SCAN", "program": "our DFT code", "energy_above_hull_meV_per_atom": 0, "magnetic_order": "none"}, "notes_on_the_results": {"notes": ["The highest energy at which Cs 5p holds most of the states is −5.24 eV, and the next band begins 1.20 eV above that.", "The remaining notes are on the crystal's structure and ground state.", "The crystal's relaxation moved far from the starting structure."]}, "run_times": {"this_property": ["Our DFT code, r²SCAN single point with density of states (20 atoms, 5×5×5 k-mesh, 10×10×10 k-mesh for the density of states): 1.9 min on 16 vCPUs (Intel Xeon)."]}}